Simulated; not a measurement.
{"formula": "CdInPSe", "space_group": "R3m", "property": "electric field gradients and quadrupole couplings", "method": {"name": "r²SCAN+rVV10", "program": "dft", "known_error": "In our tests on 74 crystals, 83 quadrupole couplings of various elements lay typically 10% from the measured ones, and within 25% four times in five, though small ones can be far off."}, "notes": ["The gradients are for atoms at rest. Vzz is the tensor's principal value of largest size. A coupling is the size of eQVzz/h, for the isotope's tabulated quadrupole moment Q (Stone, IAEA, INDC(NDS)-0833, 2021).", "Spin–orbit coupling is left out, which can move the gradients at and beside In. In our tests it moved some heavy elements' by next to nothing, and Bi's in Bi₂Se₃ by over half."], "caution": "The crystal's structure or ground state is in some doubt; see the notes after the results.", "values": {"sites": {"Cd": {"Vzz_1e21_V_per_m2": -7.65, "asymmetry": 0.0}, "In": {"Vzz_1e21_V_per_m2": 9.56, "asymmetry": 0.0, "Vzz_axis": "along c (towards a neighbouring Se)", "isotope": "115In", "quadrupole_coupling_size_MHz": 179, "highest_NQR_line_MHz": 29.8}, "P": {"Vzz_1e21_V_per_m2": -2.19, "asymmetry": 0.0}, "Se": {"Vzz_1e21_V_per_m2": 8.43, "asymmetry": 0.0}}}, "structure": {"cell": {"a": 4.211, "c": 20.956}, "sites": [["Cd", "3a", 0, 0, 0], ["In", "3a", 0, 0, 0.4902], ["P", "3a", 0, 0, 0.1206], ["Se", "3a", 0, 0, 0.6164]], "relaxed_in": "r²SCAN+rVV10", "starting_structure": "a calculated one, made by putting other elements into a structure from the Materials Project or the Crystallography Open Database and relaxing it with the learned potential PET-OMat"}, "ground_state": {"method": "r²SCAN+rVV10", "program": "dft", "energy_above_hull_meV_per_atom": 18, "magnetic_order": "none"}, "notes_on_the_results": {"notes": ["By Löwdin's projections, In's p orbital along the axis of Vzz holds 0.51 electrons, and the two across it 0.57 each on average. These counts move charge from anions to cations, so they compare only between sites with like neighbours, and to about 0.03 electron. So small an imbalance says little about the gradient.", "The remaining notes are on the crystal's structure and ground state.", "At its size, the gap in r²SCAN+rVV10 is typically 20 to 40% too narrow, by our tests, and can be under half the real one."]}, "run_times": {"this_property": ["r²SCAN+rVV10 single point with electric field gradients (4 atoms, 392 k-points): 8 s on 4 vCPUs (Intel Xeon).", "r²SCAN+rVV10 single point (4 atoms, 392 k-points): 13 s on 4 vCPUs (AMD EPYC).", "Together these used 84 vCPU-seconds."]}}